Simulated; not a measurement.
{"formula": "KNaPtP2", "space_group": "Cmcm", "property": "band gap", "method": {"name": "HSE06, without phonons or spin–orbit coupling, but for the values that name the coupling", "program": "dft", "known_error": "In our tests on nine compounds of Pd, Pt or Ir without moments, none an oxide, fluoride or chloride, HSE06 missed the measured gap by 0.3 eV on average, either way."}, "notes": ["The change that spin–orbit coupling makes to the gap is from HSE06 made self-consistent with it.", "Coordinates of k are in the reciprocal axes of the conventional cell."], "structure": {"cell": {"a": 6.27, "b": 12.227, "c": 5.991}, "sites": [["K", "4c", 0, 0.4039, 0.25], ["Na", "4c", 0, 0.7918, 0.25], ["Pt", "4a", 0, 0, 0], ["P", "8g", 0.174, 0.1248, 0.25]], "relaxed_in": "r²SCAN", "starting_structure": "a calculated one, made by putting other elements into a structure from the Materials Project or the Crystallography Open Database and relaxing it with the learned potential PET-OMat"}, "values": {"band_gap_eV": 0.79, "gap_type": "indirect", "valence_top_at": "zone-boundary point k = (0, 1, 0)", "conduction_bottom_at": "Γ", "least_direct_gap_eV": 1.08, "least_direct_gap_at": "Γ", "band_gap_with_spin_orbit_eV": 0.74, "least_direct_gap_with_spin_orbit_eV": 1.04}, "ground_state": {"method": "r²SCAN", "program": "dft", "energy_above_hull_meV_per_atom": 44, "band_gap_eV": 0.43, "band_gap_with_spin_orbit_eV": 0.39, "magnetic_order": "none"}, "run_times": {"this_property": ["HSE06 single point with band energies, 2 runs (10 atoms): 6 s (3×3×3 k-mesh, bands at 1 k-point) and 14 s (90 k-points, bands at 5 k-points) on 16 vCPUs (AMD EPYC).", "HSE06+SOC single point with band energies (10 atoms, 3×3×3 k-mesh, bands at 1 k-point): 27 s on 16 vCPUs (AMD EPYC).", "Together these used 13 vCPU-minutes."]}}